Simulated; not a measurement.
{"formula": "CaIrZn", "space_group": "C2/m", "property": "orbital make-up of the electronic states", "method": {"name": "r²SCAN, with Löwdin's projections of the states", "program": "our DFT code", "known_error": "In our tests on 61 crystals, our DFT code and VASP agreed within 0.05 eV on a centre and 1 point on a share nine times in ten, but another choice of orbitals often changes a share by 10 to 60% of itself, and typically moves a centre by 0.1 eV, or by 0.3 for an early metal's d and 0.7 for a metal's p."}, "notes": ["Our DFT code projects the states on free atoms' orbitals, made orthogonal by Löwdin's method, and our own script averages over energy, so counts and shares are approximate.", "A shell's centre is the mean energy of the middle 80% of its filled states, over all its element's atoms, and its marks are the means around their 10% and 90% points. Its count includes its share of the bonds, so a formally empty shell has one too.", "In our tests against measurement (in arXiv:1505.05245 and arXiv:2007.11150), r²SCAN put the d states of Zn and Cd 1.6 to 3.2 eV too high.", "Energies are from the Fermi level, and states are counted down to −12 eV, or −17 for Zn 3d. A shell may have gaps between its marks, so its centre is a mean and needn't be a level. Weight in a distant band can pull a mark far out, and the centre too.", "Densities of states are of both spins, and are converged to about 5%, except beside narrow peaks and in dips. Those at the Fermi level are averaged over about 0.1 eV, so beside a steep edge they take in its tail.", "The rest of the states lies in shells that aren't named, such as most elements' outer s, or in no orbital, as between the atoms. Most metals' empty p shells aren't projected on, so their neighbours' counts and shares take in part of that weight.", "The empty d shell of Ca is projected on for the shares, and not for the counts.", "The d shell of Ca is wide enough to take in part of the neighbours' states, so its weight at the Fermi level can be too high.", "These states are calculated without spin–orbit coupling, which would split Ir 5d."], "values": {"filled_shells": {"Ir 5d": {"electrons_per_atom": 8.6, "centre_eV": -2.39, "lower_mark_eV": -4.2, "upper_mark_eV": -0.8}, "Zn 3d": {"electrons_per_atom": 10.0, "centre_eV": -7.09, "lower_mark_eV": -7.3, "upper_mark_eV": -6.7}}, "states_at_the_fermi_level_per_eV_per_atom": 0.2, "mean_states_per_eV_per_atom_in_ranges_from_the_fermi_level": {"−1.5 to 0 eV": 0.71, "−0.3 to 0 eV": 0.21, "0 to 0.3 eV": 0.28, "0 to 1.5 eV": 0.48}, "shares_at_the_fermi_level_percent": {"Ir 5d": 47, "Ca 3d": 15, "Zn 3d": 1, "the rest": 37}, "states_at_the_fermi_level_per_eV_per_atom_of_its_element": {"Ca 3d": 0.089, "Ir 5d": 0.28, "Zn 3d": 0.005}}, "structure": {"cell": {"a": 10.49, "b": 4.207, "c": 7.127, "beta": 128.32}, "sites": [["Ca", "4i", 0.0723, 0, 0.3168], ["Ir", "4i", 0.3602, 0, 0.3126], ["Zn", "4i", 0.2912, 0, 0.8995]], "relaxed_in": "r²SCAN", "starting_structure": "a calculated one, made by putting other elements into a structure from the Materials Project or the Crystallography Open Database and relaxing it with the learned potential PET-OMat"}, "ground_state": {"method": "r²SCAN", "program": "our DFT code", "energy_above_hull_meV_per_atom": 58, "magnetic_order": "none"}, "notes_on_the_results": {"notes": ["Within 1.5 eV of the Fermi level the density of states, per eV and atom and averaged over about 0.1 eV, is highest (1.11) at the lower end of that range. Within 1.5 eV of the Fermi level it is lowest (0.19) at −0.10 eV.", "The remaining notes are on the crystal's structure and ground state.", "Another structure of this formula, one from Alexandria in space group Imma, lies 34 meV per atom below the crystal."]}, "run_times": {"this_property": ["Our DFT code, r²SCAN single point with density of states, 2 runs (6 atoms, 10×10×10 k-mesh, 18×18×18 k-mesh for the density of states): 46 to 62 s each on 16 vCPUs (AMD EPYC).", "Of these, the runs added for the analysis of the shells (methods run: r²SCAN) used 12 vCPU-minutes.", "Of these, the runs added for the analysis of the Fermi level (methods run: r²SCAN) used 17 vCPU-minutes.", "A calculation may also rest on runs that weren't added for it."]}}